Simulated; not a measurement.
{"formula": "C10H16O", "space_group": "P2_1", "property": "orbital make-up of the electronic states", "method": {"name": "r²SCAN+rVV10, with Löwdin's projections of the states", "program": "our DFT code", "known_error": "In our tests on 61 crystals, our DFT code and VASP agreed within 0.05 eV on a centre and 1 point on a share nine times in ten, but another choice of orbitals often changes a share by 10 to 60% of itself, and typically moves a centre by 0.1 eV, or by 0.3 for an early metal's d and 0.7 for a metal's p."}, "notes": ["Our DFT code projects the states on free atoms' orbitals, made orthogonal by Löwdin's method, and our own script averages over energy, so counts and shares are approximate.", "A shell's centre is the mean energy of the middle 80% of its filled states, over all its element's atoms, and its marks are the means around their 10% and 90% points. Its count includes its share of the bonds, so a formally empty shell has one too.", "What a shell has below the lowest energy that is counted, as in the 2s bands of N, O and F, is left out, so its count can be short.", "Energies are from the valence-band top, and states are counted down to −12 eV. A shell may have gaps between its marks, so its centre is a mean and needn't be a level. Weight in a distant band can pull a mark far out, and the centre too.", "The shares of the highest filled and the lowest empty state are means over any states that are degenerate with them. Those within 0.3 eV can differ, since a flatter band nearby can outweigh that state.", "The rest of the states lies in shells that aren't named, such as most elements' outer s, or in no orbital, as between the atoms.", "The remaining notes are on the crystal's structure and ground state.", "In a crystal of molecules, the gap in r²SCAN+rVV10 was typically 35 to 45% narrower than by G₀W₀ in our tests."], "values": {"filled_shells": {"C 2p": {"electrons_per_atom": 2.9, "centre_eV": -4.39, "lower_mark_eV": -8.2, "upper_mark_eV": -2.1}, "H 1s": {"electrons_per_atom": 0.7, "centre_eV": -4.82, "lower_mark_eV": -9.7, "upper_mark_eV": -2.4}, "O 2p": {"electrons_per_atom": 4.6, "centre_eV": -3.55, "lower_mark_eV": -6.8, "upper_mark_eV": -0.1}}, "shares_within_0.3_eV_of_the_valence_band_top_percent": {"O 2p": 52, "C 2p": 38, "H 1s": 7, "the rest": 3}, "shares_within_0.3_eV_of_the_conduction_band_bottom_percent": {"C 2p": 60, "O 2p": 26, "H 1s": 5, "the rest": 9}, "shares_of_the_highest_filled_state_percent": {"O 2p": 51, "C 2p": 39, "H 1s": 7, "the rest": 3}, "shares_of_the_lowest_empty_state_percent": {"C 2p": 57, "O 2p": 26, "H 1s": 7, "the rest": 10}}, "structure": {"cell": {"a": 5.905, "b": 10.03, "c": 6.99, "beta": 91.87}, "sites": [["C", "2a", 0.0085, 0, 0.1378], ["C", "2a", 0.034, 0.1191, 0.276], ["C", "2a", 0.091, 0.0486, 0.469], ["C", "2a", 0.1229, 0.4946, 0.4391], ["C", "2a", 0.2236, 0.1308, 0.6182], ["C", "2a", 0.2337, 0.9306, 0.4019], ["C", "2a", 0.2436, 0.9395, 0.1858], ["C", "2a", 0.2474, 0.1845, 0.1977], ["C", "2a", 0.3171, 0.8148, 0.0853], ["C", "2a", 0.4003, 0.0633, 0.1574], ["H", "2a", 0.0088, 0.5307, 1.0119], ["H", "2a", 0.0754, 0.4346, 0.3138], ["H", "2a", 0.111, 0.6859, 0.7158], ["H", "2a", 0.1303, 0.4321, 0.8312], ["H", "2a", 0.1182, 0.2127, 0.6681], ["H", "2a", 0.2259, 0.4318, 0.5352], ["H", "2a", 0.2276, 0.5781, 0.3941], ["H", "2a", 0.1989, 0.7328, 0.107], ["H", "2a", 0.2022, 0.2375, 0.0652], ["H", "2a", 0.2685, 0.0674, 0.7407], ["H", "2a", 0.3286, 0.8318, 0.9314], ["H", "2a", 0.329, 0.256, 0.2946], ["H", "2a", 0.3794, 0.173, 0.5645], ["H", "2a", 0.4606, 0.0621, 0.0113], ["H", "2a", 0.4834, 0.7826, 0.1409], ["H", "2a", 0.4501, 0.5601, 0.7468], ["O", "2a", 0.3239, 0.8474, 0.505]], "relaxed_in": "r²SCAN+rVV10", "starting_structure": "a measured one from the Crystallography Open Database"}, "ground_state": {"method": "r²SCAN+rVV10", "program": "our DFT code", "energy_above_hull_meV_per_atom": 94, "magnetic_order": "none"}, "notes_on_the_results": {"notes": ["The remaining notes are on the crystal's structure and ground state.", "Its volume ends 7% smaller than in the measured structure from which it began. The calculation leaves out thermal and zero-point expansion."]}, "run_times": {"this_property": ["Our DFT code, r²SCAN+rVV10 single point with density of states (54 atoms, 60 k-points, 480-point k-mesh for the density of states): 1.9 min on 16 vCPUs (AMD EPYC)."]}}